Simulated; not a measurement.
{"step": "MoO2(C2H4)Br* → MoO2Br* + C2H4*", "face": "Mo(110)", "about": "Part of a network of reactions for the thermal atomic layer deposition of Mo on itself. The slab was cut from the crystal at rev-vdW-DF2's lattice (a = 3.149 Å), and is 6.7 Å thick, with its lowest 50% of atoms held. In rev-vdW-DF2's tests of this slab with Cl, CO and an adatom, a finer k-mesh than the energies' moved an energy of adsorption by up to 0.03 eV (1.5%), a wider cell (where the site was the same) by 0.02 eV (0.8%), and more held layers by 0.02 eV (0.9%), where the percentages are of those energies' mean size. ", "method": "Plane-wave PAW DFT in our DFT code. rev-vdW-DF2 made the structures and vibrations, from starts that learned potentials proposed, and r²SCAN+rVV10, optB88-vdW and RPBE are single points on those structures. optB88-vdW is close kin to rev-vdW-DF2, so their agreement shows little, and RPBE has no dispersion, so it binds large fragments too weakly. A star marks what is adsorbed. Each fragment is alone in its cell on a clean face, where a film that grows is crowded and rough. Energies are electronic, with no zero-point energy unless they say so. The slab is Mo64, with its lowest 32 atoms held, in a cell of 1.12 nm² by 22.5 Å, with a dipole correction. Its k-mesh is 2×2 shifted for structures and 3×3 for energies, which are extrapolated from a Gaussian smearing of 0.2 eV. Each energy had a search for lower electronic states. rev-vdW-DF2's also tested for a magnet, and the other methods have spin only where it found one. Wavenumbers are with the slab held still, so by the reduced mass the stretch of a bond to one of its atoms is too low, by up to about half where that atom is much the lighter. Reactants and products are each at their lowest found, and apart, from runs that aren't among those timed here. Atoms count as bonded within 1.22 times the sum of their covalent radii plus 0.1 Å, and hollows of different stacking aren't told apart.", "search": "The learned potential PET-MAD began 32 scans, and refined the lowest, which it also tried at 24 other places. Another learned potential climbed from 32 copies of the lowest tops. DFT tried 3 of the lowest paths, and a lower one may exist. Moves between sites and conformers are taken to be faster than the step. One calculator jumped between all these structures, which is the likely cause of any warning on its trajectory's energy.", "known_errors": ["Against 15 barriers of small molecules on Ru, Rh, Ir and NiAl, derived from measurements (three are those of functionals that match molecular beams, one of them RPBE), the mean absolute error was 0.41 eV (46% of the mean size) in rev-vdW-DF2, 0.50 (55%) in r²SCAN+rVV10, 0.35 (39%) in optB88-vdW and 0.16 (18%) in RPBE. On average rev-vdW-DF2 put the 7 from the gas 0.56 eV (77%) too low, the 5 splittings on the surface 0.29 eV (31%) too low and the 3 recombinations 0.28 eV (22%) too high. In rev-vdW-DF2, 29 differences between them of over 0.2 eV (0.87 on average) were 58% off, and 86% had the right sign. So rev-vdW-DF2 missed our pass mark (0.2 eV and 25%, with differences under 50% off and 85% right in sign). RPBE met it. Trends between faces are barely tested. No measured case had a halogen, a precursor or a large ligand, or was on Mo or a silicide.", "In all 26 whole reactions that were checked against tabulated enthalpies (of metal halides, carbonyls and RuO₄), all four methods put the way from the gaseous precursor to the film too far uphill, by a mean 1.6 to 1.9 eV a molecule (47% to 57% of the mean size). Their spread doesn't show this error, and how it's shared among the steps is unknown.", "A random 162 steps were searched again on PET-MAD alone, about three times as hard and from another seed. In rev-vdW-DF2 its top was over 0.1 eV lower (about 14% of a typical barrier) in 24, and that much higher in 11. Only 10 of the lower ones were converged saddles that lead to the products, and those were at most 0.5 eV lower.", "As a test of the program alone, VASP made r²SCAN+rVV10 single points on the same structures for 1099 steps of smaller fragments without spin. Its barriers differed from our DFT code's by a mean 0.004 eV (0.6% of their mean size), and by at most 0.03."], "outcome": "The top is a saddle that was converged on DFT's forces, with a negative curvature along its mode. DFT relaxations from its two sides gave the structures before and after it. Those could stop at 0.05 eV/Å, so either may be a shelf and no true minimum.", "top_above_the_reactants_eV": {"rev-vdW-DF2": 0.49, "r²SCAN+rVV10": 0.56, "optB88-vdW": 0.42, "RPBE": 0.37, "range": "0.19 eV, 41% of their mean size (0.14 eV without RPBE)"}, "reaction_energy_eV": {"rev-vdW-DF2": -0.15, "r²SCAN+rVV10": -0.17, "optB88-vdW": -0.22, "RPBE": -0.34, "range": "0.19 eV, 86% of their mean size (0.07 eV without RPBE)", "signs": "agree"}, "rates": {"about": "By transition-state theory, at kT/h over the highest in free energy of the top and the two sides, with no tunnelling, diffusion or count of equivalent paths. Where two fragments meet, a constant is per site, and is to be multiplied by both coverages. The adsorbate's atoms vibrate harmonically on a rigid slab, with imaginary modes and those under 50 cm⁻¹ raised to that, which understates the entropy of what is loosely bound.", "°C": [200, 300, 400], "forward": {"rev-vdW-DF2_zero_point_change_to_the_top_eV": -0.02, "rev-vdW-DF2_prefactor_over_the_top_at_300_°C_per_s": "1.5e+13", "log10_rate_constant_per_s": {"rev-vdW-DF2": [8.1, 9.1, 9.7], "r²SCAN+rVV10": [7.4, 8.5, 9.2], "optB88-vdW": [8.9, 9.7, 10.3], "RPBE": [9.5, 10.2, 10.7], "range": [2.1, 1.7, 1.5], "range_without_RPBE": [1.5, 1.2, 1.1]}}, "backward": {"rev-vdW-DF2_zero_point_change_to_the_top_eV": 0.0, "rev-vdW-DF2_prefactor_over_the_top_at_300_°C_per_s": "5.5e+12", "log10_rate_constant_per_s": {"rev-vdW-DF2": [5.9, 7.1, 8.0], "r²SCAN+rVV10": [5.0, 6.4, 7.3], "optB88-vdW": [5.9, 7.1, 8.0], "RPBE": [5.2, 6.5, 7.5], "range": [0.9, 0.7, 0.7], "range_without_RPBE": [0.9, 0.7, 0.7]}}}, "in_rev-vdW-DF2": {"apart": {"MoO2(C2H4)Br*": "Mo to 4 Mo; Br to 3 Mo; C to 3 Mo; H to 1 Mo (×2); C to 1 Mo; O to 3 Mo (×2)", "MoO2Br*": "Mo to 4 Mo; Br to 1 Mo; O to 3 Mo (×2)", "C2H4*": "C to 2 Mo; H to 1 Mo (×2); C to 3 Mo"}, "along_the_path": {"before": {"eV_against_the_top_on_the_structures_mesh": -0.5, "parting_Mo1–C6_Å": 2.38, "bonded": "Mo to 4 Mo; Br to 3 Mo; C to 3 Mo; H to 1 Mo (×2); C to 1 Mo; O to 3 Mo (×2)"}, "top": {"eV_against_the_top_on_the_structures_mesh": 0.0, "parting_Mo1–C6_Å": 3.19, "bonded": "Mo to 4 Mo; Br to 2 Mo; C to 2 Mo (×2); H to 1 Mo; O to 3 Mo; O to 2 Mo"}, "after": {"eV_against_the_top_on_the_structures_mesh": -0.13, "parting_Mo1–C6_Å": 3.73, "bonded": "Mo to 4 Mo; Br to 2 Mo; C to 2 Mo (×2); H to 1 Mo; O to 3 Mo (×2)"}}, "at_the_top": {"bonds_to_the_slab_Å": {"Mo1–Mo(s)": [2.46, 2.58, 2.67, 3.13], "Br2–Mo(s)": [2.8, 2.81], "C3–Mo(s)": [2.27, 2.39], "H5–Mo(s)": [2.1], "C6–Mo(s)": [2.28, 2.53], "O9–Mo(s)": [2.11, 2.14, 2.17], "O10–Mo(s)": [2.06, 2.15]}, "own_bonds_Å": {"Mo1–Br2": 2.66, "C3–C6": 1.48, "Mo1–O9": 2.13, "Mo1–O10": 1.98}, "bader_charge_e": -2.56, "bader_charges_e": {"Mo1": 0.84, "Br2": -0.53, "C3": -0.37, "C6": -0.32, "O9": -1.11, "O10": -1.06}, "work_function_eV": {"clean": 4.84, "with_it": 4.28}, "d_band_centre_of_the_bonded_atoms_when_clean_eV": -0.21, "largest_move_of_a_slab_atom_Å": 0.19, "wavenumbers_cm-1": "77i 50 89 113 120 158 185 214 216 280 319 353 384 409 433 451 503 509 629 790 909 1009 1048 1097 1325 1360 2565 2567 2992 3003", "structure_Å": "Mo1 0.00 0.00 1.90; Br2 0.11 2.59 2.51; C3 3.97 0.20 1.97; H4 4.88 0.23 2.59; H5 3.45 1.20 2.09; C6 3.04 -0.94 2.14; H7 3.37 -1.79 2.75; H8 2.04 -0.62 2.56; O9 0.06 -2.08 1.43; O10 -1.97 -0.01 1.66; Mo(s) -1.29 -1.24 0.04; Mo(s) -2.20 1.34 0.12; Mo(s) 1.55 -1.23 0.11; Mo(s) 0.69 1.43 0.02; Mo(s) -0.34 3.93 0.10; Mo(s) 4.16 -1.18 0.17; Mo(s) 3.34 1.41 0.00; Mo(s) -0.27 -3.73 0.11"}}, "run_times": ["a search for a fragment's poses with the learned potential PET-MAD (74 atoms): 676 s on 16 vCPUs (AMD EPYC).", "a search for a step's saddles with the learned potential PET-MAD (74 atoms): 2,634 s on 16 vCPUs (Intel Xeon).", "rev-vdW-DF2 search for a saddle and its ends in our DFT code, with the learned potential PET-MAD choosing the steps, 2 runs (74 atoms): 742 to 1,961 s each on 16 vCPUs (AMD EPYC).", "rev-vdW-DF2 relaxation of a slab in our DFT code (64 atoms): 29 s on 16 vCPUs (AMD EPYC).", "rev-vdW-DF2 single point on a slab in our DFT code, with a search for lower electronic states, 3 runs (64 to 74 atoms): 19 to 300 s each on 16 vCPUs (AMD EPYC).", "r²SCAN+rVV10 single point on a slab in our DFT code, with a search for lower electronic states, 2 runs (64 to 74 atoms): 123 to 506 s each on 16 vCPUs (AMD EPYC, Intel Xeon).", "optB88-vdW single point on a slab in our DFT code, with a search for lower electronic states, 2 runs (64 to 74 atoms): 37 to 58 s each on 16 vCPUs (AMD EPYC).", "RPBE single point on a slab in our DFT code, with a search for lower electronic states, 2 runs (64 to 74 atoms): 32 to 78 s each on 16 vCPUs (AMD EPYC, Intel Xeon).", "searches for saddles and their ends with a learned potential, and not DFT (74 atoms): 22 s on one shared H100.", "rev-vdW-DF2 force constants of an adsorbate by finite differences in our DFT code, 2 runs (74 atoms): 436 to 741 s each on 16 vCPUs (AMD EPYC, Intel Xeon)."]}